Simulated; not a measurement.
{"formula": "Sr3RhTi2O9", "space_group": "P4/mmm", "property": "relaxed structure and formation energy", "method": {"name": "r²SCAN", "program": "dft", "known_error": "On oxides and halides in our tests, it missed measured formation enthalpies by 0.07 eV per atom and volumes by 1% on average. Its competing phases and elements may have used any of our builds. Put on one zero, their energies agreed within 0.13 meV per atom in nine of ten, but about one magnetic run in fifty ended in another state."}, "notes": ["A learned potential took the relaxation's first steps, and DFT finished it. No distortion of lower symmetry was looked for, except any that an order of spins or orbitals brings, so the crystal may be unstable against one.", "The hull is built from a list of measured and predicted phases of these elements, in the same method. Most of those were relaxed by a learned potential and then loosely by DFT, which in a few left the potential's cell as it was.", "In our tests the cohesive energies of 22 transition metals missed by 0.4 eV per atom on average, and a compound carries its elements' errors in proportion.", "The states at the Fermi level are averaged over about 0.1 eV.", "A label such as Sr1 counts that element's sites, in the structure's order.", "The formation energy is relative to fcc Sr (ferromagnetic in r²SCAN, unlike the real metal; the moments lower that metal by about 8 meV per Sr atom), fcc Rh, ω-Ti (lower in r²SCAN than its usual form) and O₂ molecules.", "Without a U, r²SCAN can turn an insulating oxide or halide with moments into a metal.", "The calculation leaves out spin–orbit coupling, which is strong on Rh, and can change or remove the moments, and with them the order and any gap.", "r²SCAN can give a metal moments that are too large, or that the real one lacks, and can choose the wrong order."], "caution": "Some of these results are doubtful; see the notes after them.", "structure": {"cell": {"a": 3.913, "c": 11.739}, "sites": [["Sr", "1a", 0, 0, 0], ["Sr", "2g", 0, 0, 0.3315], ["Rh", "1d", 0.5, 0.5, 0.5], ["Ti", "2h", 0.5, 0.5, 0.166], ["O", "1c", 0.5, 0.5, 0], ["O", "2e", 0, 0.5, 0.5], ["O", "2h", 0.5, 0.5, 0.3307], ["O", "4i", 0, 0.5, 0.1653]], "relaxed_in": "r²SCAN", "before_relaxation": {"source": "a calculated one, made by putting other elements into a structure from the Materials Project or the Crystallography Open Database and relaxing it with the learned potential PET-OMat", "space_group": "P4/mmm", "cell": {"a": 3.952, "c": 11.837}, "sites": [["Sr", "1a", 0, 0, 0], ["Sr", "2g", 0, 0, 0.3316], ["Rh", "1d", 0.5, 0.5, 0.5], ["Ti", "2h", 0.5, 0.5, 0.166], ["O", "1c", 0.5, 0.5, 0], ["O", "2e", 0, 0.5, 0.5], ["O", "2h", 0.5, 0.5, 0.3309], ["O", "4i", 0, 0.5, 0.1654]]}}, "values": {"formation_energy_eV_per_atom": -2.907, "energy_above_hull_meV_per_atom": 20, "cohesive_energy_eV_per_atom": 5.96, "band_gap_eV": 0.0, "states_at_fermi_level_per_eV_per_atom": 0.14, "unenhanced_sommerfeld_coefficient_mJ_per_K2_per_mol_of_atoms": 0.32, "density_g_per_cm3": 5.59, "volume_Å3_per_atom": 11.98, "magnetic_order": "ferromagnetic", "kind_of_order_is_decided_in_this_method": false, "net_moment_μB_per_formula_unit": 1.11, "dimensions_of_bonding": 3, "is_polar": false, "nearest_neighbours_Å": {"Ti–O": 1.93, "Rh–O": 1.96, "Sr–O": 2.76}, "neighbours": {"Sr1 and Sr2": "12 O at 2.76 to 2.78 Å [SrO₁₂ cuboctahedron]", "Rh": "6 O (4 at 1.96 and 2 at 1.99 Å) [RhO₆ octahedron]", "Ti": "6 O (1 at 1.93, 1 at 1.95 and 4 at 1.96 Å) [TiO₆ octahedron]", "O1 and O4": "2 Ti at 1.95 to 1.96 Å (179 to 180° apart) and 4 Sr at 2.76 to 2.77 Å", "O2": "2 Rh at 1.96 Å (180° apart) and 4 Sr at 2.78 Å", "O3": "1 Ti at 1.93 Å, 1 Rh at 1.99 Å (Ti–O–Rh 180°) and 4 Sr at 2.77 Å"}, "shortest_distances_of_other_pairs_Å": {"Sr–Ti": 3.38, "Sr–Rh": 3.4, "Sr–Sr": 3.89, "Ti–Ti": 3.9, "Rh–Rh": 3.91, "Rh–Ti": 3.92}, "lowest_mixture_of_other_formulas": [{"formula": "Sr2RhTiO6", "space_group": "Fm-3m", "share_of_atoms": 0.667, "formation_energy_eV_per_atom": -2.663, "structure_is_from": "Alexandria"}, {"formula": "SrTiO3", "space_group": "I4/mcm", "share_of_atoms": 0.333, "formation_energy_eV_per_atom": -3.454, "structure_is_from": "the Materials Project"}], "energy_above_that_mixture_meV_per_atom": 20}, "notes_on_the_results": {"notes": ["Through its 12 O, Sr1 shares faces with 6 Sr and 8 Ti, and corners with 12 Sr. Through its 12 O, Sr2 shares faces with 6 Sr, 4 Rh and 4 Ti, and corners with 12 Sr. Through its 6 O, Rh shares faces with 8 Sr, and corners with 4 Rh (Rh–O–Rh 180°) and 2 Ti. Through its 6 O, Ti shares faces with 8 Sr, and corners with 1 Rh and 5 Ti (Ti–O–Ti 179 to 180°).", "Another structure of this formula, one from Alexandria in space group P-3m1, lies 20 meV per atom below the crystal. That structure has a formation energy of −2.927 eV per atom and 11.9 Å³ per atom, and is listed with 15 atoms in its primitive cell. On its own mesh of k-points, that structure's gap is zero in r²SCAN (a full calculation may find another magnetic order, and a gap that differs by about 1 eV).", "The magnetic order is undecided, since the lowest states are too close to rank with confidence."]}, "run_times": {"relaxation_and_ground_state": ["The learned potential PET-MAD, first guess at the structure, which DFT may not use (15 atoms): 15 s on 4 vCPUs (AMD EPYC).", "r²SCAN single point, 11 runs (15 atoms): from 7 s (144 k-points, light settings) to 50 s (196 k-points, spin-polarised, light settings) on 4 vCPUs, summing to 3.3 min.", "r²SCAN single point, 9 runs (spin-polarised): from 8 s (30 atoms, 72 k-points, light settings) to 24 s (30 atoms, 324 k-points) on 16 vCPUs (AMD EPYC), summing to 1.9 min.", "r²SCAN relaxation, 4 runs (spin-polarised): from 12 s (15 atoms, 196 k-points, 5 steps) to 41 s (30 atoms, 324 k-points, 4 steps) on 16 vCPUs (AMD EPYC), summing to 1.7 min.", "r²SCAN single point (60 atoms, 49 k-points, spin-polarised, light settings): 74 s on 16 vCPUs (AMD EPYC).", "r²SCAN single point with band energies (15 atoms, 648 k-points, bands at 126 k-points, spin-polarised): 21 s on 16 vCPUs (AMD EPYC).", "Together these used 97 vCPU-minutes."]}}